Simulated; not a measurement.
{"formula": "Na4Ru(NO2)6·H2O", "space_group": "C2/c", "property": "orbital make-up of the electronic states", "method": {"name": "r²SCAN, with Löwdin's projections of the states", "program": "our DFT code", "known_error": "In our tests on 61 crystals, our DFT code and VASP agreed within 0.05 eV on a centre and 1 point on a share nine times in ten, but another choice of orbitals often changes a share by 10 to 60% of itself, and typically moves a centre by 0.1 eV, or by 0.3 for an early metal's d and 0.7 for a metal's p."}, "notes": ["Our DFT code projects the states on free atoms' orbitals, made orthogonal by Löwdin's method, and our own script averages over energy, so counts and shares are approximate.", "A shell's centre is the mean energy of the middle 80% of its filled states, over all its element's atoms, and its marks are the means around their 10% and 90% points. Its count includes its share of the bonds, so a formally empty shell has one too.", "What a shell has below the lowest energy that is counted, as in the 2s bands of N, O and F, is left out, so its count can be short.", "Energies are from the valence-band top, and states are counted down to −12 eV. A shell may have gaps between its marks, so its centre is a mean and needn't be a level. Weight in a distant band can pull a mark far out, and the centre too.", "The shares of the highest filled and the lowest empty state are means over any states that are degenerate with them. Those within 0.3 eV can differ, since a flatter band nearby can outweigh that state.", "The rest of the states lies in shells that aren't named, such as most elements' outer s, or in no orbital, as between the atoms. Most metals' empty p shells aren't projected on, so their neighbours' counts and shares take in part of that weight.", "The remaining notes are on the crystal's structure and ground state.", "The gap in r²SCAN is typically 20 to 30% too narrow, by our tests."], "structure": {"cell": {"a": 7.886, "b": 12.771, "c": 12.166, "beta": 94.75}, "sites": [["Na", "8f", 0.1522, 0.1266, 0.378], ["Na", "8f", 0.2421, 0.4158, 0.3047], ["Ru", "4c", 0.25, 0.25, 0], ["N", "8f", 0.0225, 0.3252, 0.0171], ["N", "8f", 0.112, 0.1259, 0.9332], ["N", "8f", 0.2338, 0.191, 0.1563], ["H", "8f", 0.0082, 0.4393, 0.6869], ["O", "4e", 0, 0.5147, 0.25], ["O", "8f", 0.0426, 0.1165, 0.5539], ["O", "8f", 0.0466, 0.3848, 0.5541], ["O", "8f", 0.0562, 0.3079, 0.3996], ["O", "8f", 0.1557, 0.107, 0.1712], ["O", "8f", 0.1782, 0.0593, 0.8754], ["O", "8f", 0.2053, 0.2626, 0.7598]], "relaxed_in": "r²SCAN", "starting_structure": "a measured one from the Crystallography Open Database"}, "values": {"filled_shells": {"Ru 4d": {"electrons_per_atom": 6.8, "centre_eV": -1.16, "lower_mark_eV": -7.2, "upper_mark_eV": 0.0}, "N 2p": {"electrons_per_atom": 2.5, "centre_eV": -7.16, "lower_mark_eV": -9.1, "upper_mark_eV": -4.0}, "H 1s": {"electrons_per_atom": 0.4, "centre_eV": -7.64, "lower_mark_eV": -9.2, "upper_mark_eV": -4.6}, "O 2p": {"electrons_per_atom": 4.6, "centre_eV": -3.77, "lower_mark_eV": -8.3, "upper_mark_eV": -0.9}}, "shares_within_0.3_eV_of_the_valence_band_top_percent": {"Ru 4d": 66, "O 2p": 32, "N 2p": 2, "the rest": 1}, "shares_within_0.3_eV_of_the_conduction_band_bottom_percent": {"O 2p": 50, "N 2p": 46, "the rest": 4}, "shares_of_the_highest_filled_state_percent": {"Ru 4d": 70, "O 2p": 28, "N 2p": 1}, "shares_of_the_lowest_empty_state_percent": {"O 2p": 47, "N 2p": 47, "the rest": 5}}, "ground_state": {"method": "r²SCAN", "program": "our DFT code", "energy_above_hull_meV_per_atom": 100, "magnetic_order": "none"}, "run_times": {"this_property": ["Our DFT code, r²SCAN single point with density of states (52 atoms, 48 k-points, 405-point k-mesh for the density of states): 4.0 min on 16 vCPUs (AMD EPYC)."]}}